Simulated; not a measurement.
{"formula": "MgSnSb", "space_group": "P2_1/m", "property": "Mössbauer parameters", "of": {"nucleus": "119Sn"}, "method": {"name": "r²SCAN+rVV10", "program": "dft", "known_error": "In our tests its isomer shifts missed 27 measured ones by 0.12 mm/s on average, and its splittings were typically a quarter off, and too large for tin(II)."}, "notes": ["The parameters are for atoms at rest. Velocities are for the γ ray of 23.87 keV. The splitting has the sign of eQVzz, for the excited level's tabulated quadrupole moment Q of −132 mb (Stone, IAEA, INDC(NDS)-0833, 2021).", "The isomer shift is against CaSnO₃ or SnO₂, from the density at the nucleus by a straight line that is fitted to the measured shifts of 27 sites. How well it ranks similar crystals hasn't been tested.", "Spin–orbit coupling is left out, which can move the gradients at and beside Sn and Sb. In our tests it moved some heavy elements' by next to nothing, and Bi's in Bi₂Se₃ by over half."], "values": {"sites": {"Sn": {"isomer_shift_mm_per_s": 2.38, "quadrupole_splitting_mm_per_s": 0.18, "Vzz_1e21_V_per_m2": -2.05, "asymmetry": 0.52, "Vzz_axis": "at 62° to its shortest bond (to Sb)"}}}, "structure": {"cell": {"a": 4.279, "b": 4.091, "c": 9.317, "beta": 90.08}, "sites": [["Mg", "2e", 0.1723, 0.25, 0.3603], ["Sn", "2e", 0.2513, 0.25, 0.972], ["Sb", "2e", 0.3274, 0.25, 0.6711]], "relaxed_in": "r²SCAN+rVV10", "starting_structure": "a calculated one from the Alexandria database"}, "ground_state": {"method": "r²SCAN+rVV10", "program": "dft", "energy_above_hull_meV_per_atom": 97, "magnetic_order": "none"}, "notes_on_the_results": {"notes": ["At Sn, a coarser mesh of k-points changes the quadrupole splitting by 0.02 mm/s.", "By Löwdin's projections, Sn's valence shell holds 1.52 s and 2.52 p electrons, of which the p orbital along the axis of Vzz holds 0.85 electrons, and the two across it 0.84 each on average. These counts move charge from anions to cations, so they compare only between sites with like neighbours, and to about 0.03 electron. In our tests an imbalance of under 0.2 electron followed the gradient poorly. In a few test crystals an s electron was worth about +3.6 mm/s of shift, and a p electron −0.4."]}, "run_times": {"this_property": ["r²SCAN+rVV10 single point with electric field gradients, 2 runs (6 atoms): 14 s (1,100 k-points) and 31 s (2,352 k-points) on 16 vCPUs (Intel Xeon).", "r²SCAN+rVV10 single point (6 atoms, 576 k-points): 13 s on 16 vCPUs (Intel Xeon).", "Together these used 15 vCPU-minutes."]}}